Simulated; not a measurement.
{"formula": "Ag2ScInO4", "space_group": "P-3m1", "property": "point defect", "of": {"defect": "Sr on Ag's site"}, "method": {"name": "r²SCAN supercell at one k-point, searched from several starting structures in PBEsol, corrected for its size, and set against HSE06's band edges", "program": "VASP 6.6.1, with our DFT code for the band edges and the permittivity, and pydefect 0.10.1 for the correction"}, "notes": ["Charges from +1 to −1 were calculated, in a supercell of 72 atoms whose images lie 9.7 Å apart. There, at one mean-value k-point, away from Γ, VASP relaxed nine defect structures with PBEsol, and then, with r²SCAN, the best at each charge that the defect held. A relaxation stops, often at its first step in the second functional, once it is predicted to gain under 4 meV more in the first or 8 meV in the second, and that gain is counted. One that runs out of steps may have up to 50 meV left. The size correction (after Kumagai and Oba) uses a static permittivity of 7.9 to 11.8 by axis.", "Only the nearest neighbours are listed, so longer bonds may be left out.", "The remaining notes are on the crystal's structure and ground state.", "r²SCAN puts Cu's and Ag's filled d levels too high, so such a compound's gap is typically 0.8 to 1.5 eV too narrow, and can close."], "caution": "Some of these results are doubtful; see the notes after them.", "structure": {"cell": {"a": 3.243, "c": 12.524}, "sites": [["Ag", "2d", "1/3", "2/3", 0.246], ["Sc", "1a", 0, 0, 0], ["In", "1b", 0, 0, 0.5], ["O", "2d", "1/3", "2/3", 0.0805], ["O", "2d", "1/3", "2/3", 0.4126]], "relaxed_in": "r²SCAN", "starting_structure": "a calculated one from the Open Quantum Materials Database"}, "values": {"host_band_gap_eV": 2.18, "stable_charges": [1, 0], "transition_levels": [{"charges": "+1/0", "above_valence_band_eV": 2.13, "below_conduction_band_eV": 0.05, "kind": "shallow donor"}], "formation_energy_with_fermi_level_at_valence_band_top_eV": {"+1": 0.75, "0": 2.88}, "formation_energy_with_fermi_level_in_mid_gap_eV": 1.84, "growth_for_these_energies": {"chemical_potentials_from_elements_at_0_K_eV": {"Sr": -5.75, "Ag": 0.0}, "in_equilibrium_with": ["elemental Ag", "solid AgInO₂ from the Materials Project", "solid In₂O₃ from the Materials Project", "solid SrIn₂O₄ from the Materials Project"]}}, "ground_state": {"method": "r²SCAN", "program": "our DFT code", "energy_above_hull_meV_per_atom": 3, "magnetic_order": "none"}, "notes_on_the_results": {"notes": ["Aligned by the mean electrostatic potential, HSE06's valence-band top lies 0.64 eV below r²SCAN's, and its conduction-band bottom 0.29 eV above r²SCAN's, whose gap is 1.26 eV with the supercell's settings. Unless it is said below, a deep level stays put while those edges move, so its depth changes by that edge's shift.", "The level (+1/0) is shallow: no deeper state of its electron was found by a search that began in PBEsol, and a hydrogen-like model with a calculated band mass of 0.4 free-electron masses binds it by roughly 0.052 eV.", "At a charge of +1, it has 2 O at 2.32 Å, where Ag had 2 O at 2.08 Å, and lies 0.9 Å off the site.", "By these energies the crystal can't form from O₂ at 1000 K and 1 bar (−1.10 eV for O), so, of the growths that its competing phases allow, the one that needs the least of that gas is taken, whether or not it is the best. These energies put the crystal 3 meV per atom above its competing phases of other formulas, which is within the functional's error, so it is taken as level with them, which narrows the chemical potentials' range or fixes them.", "At a charge of −1 the extra electrons spread widely from each of the search's usual starting structures that settled in PBEsol, whose conduction band lies too low. So three distorted starting structures were relaxed again at a k-point where that band lies 0.80 eV higher. None gave a settled structure with those electrons localised in the gap. A DX centre isn't ruled out."], "on_the_method": {"known_error": "Twenty donors' levels were 0.15 eV from measured ones on average, but the seven deeper than 0.1 eV were 0.4 off and the worst 1.4; formation energies were 0.5 eV off for Schottky and Frenkel pairs, nearly all in halides, and a like calculation of neutral oxygen vacancies was 0.8 eV off."}}, "run_times": {"this_property": ["Our DFT code, r²SCAN single point (8 atoms, 98 k-points): 7 s on 4 vCPUs (Intel Xeon).", "Our DFT code, HSE06 single point with band energies (8 atoms, 225 k-points, bands at 2 k-points): 63 s on 16 vCPUs (AMD EPYC).", "Our DFT code, r²SCAN single point with band energies (8 atoms, 225 k-points, bands at 4 k-points): 7 s on 4 vCPUs (Intel Xeon).", "Our DFT code, r²SCAN DFPT Γ-point phonons, permittivity and Born charges with their ground state (8 atoms, 225 k-points, further k-points of its own for the field's response): 25 s on 16 vCPUs (AMD EPYC).", "pydefect, finite-size charge corrections, 7 runs: 2 to 3 s each on 4 vCPUs (Intel Xeon), summing to 15 s.", "Its runs, timed or not, include those on the perfect crystal, and any on an element, but not those behind its hull of competing phases."]}}